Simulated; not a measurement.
{"formula": "KPuVO5", "space_group": "C2/c", "property": "electric field gradients and quadrupole couplings", "method": {"name": "r²SCAN+U (U = 1 eV on Pu and 1 eV on V)", "program": "dft", "known_error": "In our tests on 74 crystals, none a known magnet or with a U, 83 quadrupole couplings lay typically 10% from the measured ones, but small ones can be far off, and in four salts with nearly degenerate d orbitals Fe's Mössbauer splittings were mostly 1.6 to 3 times too large."}, "notes": ["The gradients are for atoms at rest. Vzz is the tensor's principal value of largest size. A coupling is the size of eQVzz/h, for the isotope's tabulated quadrupole moment Q (Stone, IAEA, INDC(NDS)-0833, 2021). A site's number counts its element's sites in the structure's order.", "Spin–orbit coupling is left out, which can move the gradients at and beside Pu. In our tests it moved some heavy elements' by next to nothing, and Bi's in Bi₂Se₃ by over half.", "The gradients are those of the magnetic state, whose order, uneven filling of the orbitals or slight distortion can give a site a gradient or an asymmetry that the structure's symmetry forbids. Where it makes a site's atoms differ, the largest is given. An NQR line leaves out the hyperfine field of that order, which would split it.", "The remaining notes are on the crystal's structure and ground state.", "r²SCAN+U can choose the wrong magnetic order, or give one to a crystal that really has none."], "caution": "Some of these results are doubtful; see the notes after them.", "structure": {"cell": {"a": 7.468, "b": 9.856, "c": 7.902, "beta": 114.78}, "sites": [["K", "4e", 0, 0.3344, 0.25], ["Pu", "4a", 0, 0, 0], ["V", "4e", 0, 0.6848, 0.25], ["O", "4e", 0, 0.0698, 0.25], ["O", "8f", 0.0893, 0.2145, 0.6241], ["O", "8f", 0.1812, 0.4196, 0.8976]], "relaxed_in": "r²SCAN+U (U = 1 eV on Pu and 1 eV on V)", "starting_structure": "a calculated one from the Alexandria database"}, "values": {"sites": {"K": {"Vzz_1e21_V_per_m2": -2.49, "asymmetry": 0.9, "isotope": "39K", "quadrupole_coupling_size_MHz": 3.62, "highest_NQR_line_MHz": 2.04}, "Pu": {"Vzz_1e21_V_per_m2": null}, "V": {"Vzz_1e21_V_per_m2": 1.03, "asymmetry": 0.61, "Vzz_axis": "at 43° to its shortest bond (to O)", "isotope": "51V", "quadrupole_coupling_size_MHz": 1.29, "highest_NQR_line_MHz": 0.266}, "O1": {"Vzz_1e21_V_per_m2": 1.95, "asymmetry": 0.9, "isotope": "17O", "quadrupole_coupling_size_MHz": 1.21, "highest_NQR_line_MHz": 0.324}, "O2": {"Vzz_1e21_V_per_m2": 2.27, "asymmetry": 0.44, "isotope": "17O", "quadrupole_coupling_size_MHz": 1.4, "highest_NQR_line_MHz": 0.407}, "O3": {"Vzz_1e21_V_per_m2": 2.59, "asymmetry": 0.11, "isotope": "17O", "quadrupole_coupling_size_MHz": 1.6, "highest_NQR_line_MHz": 0.48}}}, "ground_state": {"method": "r²SCAN+U", "program": "dft", "energy_above_hull_meV_per_atom": 52, "magnetic_order": "ferromagnetic", "kind_of_order_is_decided_in_this_method": false}, "notes_on_the_results": {"notes": ["In 10²¹ V/m², Vzz comes out as +32.1 (asymmetry 0.81) at Pu. That isn't given as a value, since the f shell may be partly filled, and this calculation can't be relied on for which of its orbitals are filled.", "By Löwdin's projections, V's d orbitals hold 3.23 electrons, and dxy + dx²−y² − (dxz + dyz)/2 − dz² is +0.01, with z along the axis of Vzz. These counts move charge from anions to cations, so they compare only between sites with like neighbours, and to about 0.03 electron. A positive imbalance makes Vzz more positive, but uneven p orbitals, which aren't counted, often outweigh it.", "Where the asymmetry is near 1, Vzz's sign and axis say little.", "The remaining notes are on the crystal's structure and ground state.", "The ground state's moments on plutonium are the spins alone, without the orbital moments that spin–orbit coupling brings. The real moments on plutonium, and their order, may be quite different, or they may vanish.", "The magnetic order is undecided, since the lowest states are too close to rank with confidence.", "The electrons with a U may settle in several states, and this is the lowest that a search found in this cell."]}, "run_times": {"this_property": ["r²SCAN+U single point with electric field gradients (16 atoms, 160 k-points, spin-polarised): 44 s on 16 vCPUs (Intel Xeon).", "r²SCAN+U single point (16 atoms, 160 k-points, spin-polarised): 54 s on 16 vCPUs (Intel Xeon).", "Together these used 26 vCPU-minutes."]}}